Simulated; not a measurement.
{"formula": "NaAcSe2", "space_group": "I4_1/amd", "property": "spin–orbit splittings at the band edges", "method": {"name": "r²SCAN with spin–orbit coupling", "program": "dft", "known_error": "In our tests on 11 semiconductors with no atom heavier than tellurium, r²SCAN's split-off energies were typically 5% under the measured ones (in Carrier and Wei, arXiv:cond-mat/0403409), while its gaps are usually too narrow, and its spin splittings have had only one test against measurement (Sakano et al., arXiv:1205.3005)."}, "notes": ["The bands, and so the gap, were made self-consistent with spin–orbit coupling, with no atom moved.", "The crystal has an inversion, which with time reversal keeps every level twofold, so no band's spins are split.", "Coordinates of k are in the reciprocal axes of the conventional cell.", "The remaining notes are on the crystal's structure and ground state.", "The gap in r²SCAN+rVV10 is typically 20 to 30% too narrow, by our tests."], "structure": {"origin_choice": 2, "cell": {"a": 6.18, "c": 12.679}, "sites": [["Na", "4a", 0, 0.75, 0.125], ["Ac", "4b", 0, 0.25, 0.375], ["Se", "8e", 0, 0.25, 0.1305]], "relaxed_in": "r²SCAN+rVV10", "starting_structure": "a guess, made by putting other elements into another crystal's structure, and relaxing or resizing it with learned potentials"}, "values": {"r²SCAN_gap_without_the_coupling_eV": 2.67, "r²SCAN_gap_with_the_coupling_eV": 2.59, "valence_top_at": "Γ", "conduction_bottom_at": "near k = (0.01, 0, 1)", "valence_spin_splitting_meV": 0, "valence_spin_splitting_coefficient_α_eV_Å": 0, "conduction_spin_splitting_meV": 0, "conduction_spin_splitting_coefficient_α_eV_Å": 0}, "ground_state": {"method": "r²SCAN+rVV10", "program": "dft", "energy_above_hull_meV_per_atom": 0, "magnetic_order": "none"}, "notes_on_the_results": {"notes": ["Without the coupling, neither edge is a threefold level that lies clear of the other bands, so no split-off energy is given."]}, "run_times": {"this_property": ["r²SCAN single point, 2 runs (8 atoms): 10 s (36 k-points) and 17 s (147 k-points) on 4 vCPUs (Intel Xeon).", "r²SCAN single point with band energies, 3 runs (8 atoms, 36 k-points): from 12 s (bands at 10 k-points) to 24 s (bands at 51 k-points) on 4 vCPUs (Intel Xeon), summing to 52 s.", "r²SCAN+SOC single point with band energies (8 atoms, 36 k-points, with a search for the band edges over many further k-points): 2.1 min on 16 vCPUs (Intel Xeon).", "Together these used 39 vCPU-minutes."]}}